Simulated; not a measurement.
{"material": "amorphous Al₀.₆Si₀.₄O₁.₇ on monolayer MoTe₂", "family": "amorphous insulators on monolayer channels", "design": {"channel": "MoTe2", "host": "Al", "guest": "Si", "share": 0.4, "nitrogen": 0}, "what": "one cell of amorphous Al₀.₆Si₀.₄O₁.₇", "formula": "Al26O73Si17", "method": "Quenched from the melt with the learned potential PET-MAD, which also gave the vibrations, and relaxed with its cell in r²SCAN (our DFT code). The gap with vibrations is from one snapshot, so its difference from the gap at rest is noisy. A gap is at Γ. It passes over one filled level for every 20 anions, and up to as many empty ones that are spread over fewer than ten atoms. The optical permittivity is from r²SCAN in VASP.", "check_against_measurements": {"summary": "This method failed its check, against 20 barriers for holes by photoemission on MoS₂ and WS₂ of one or more layers. A change of insulator was 1.31 eV off (root mean square), where 0.5 was allowed and predicting no change gives 1.28. The values were 1.0 eV off, and the worst, one each of TiO₂ and ZnO, 2.5 eV. Three changes of channel on silica were 0.95 eV off, against 0.57. Six conduction edges by internal photoemission were from 0.4 eV too low to 1.4 eV too high. These figures are from before hydrogen was tethered to the anions in the melt. The channel's gap, which the barrier for electrons subtracts, is unchecked, as are the density, the permittivity and the bonds.", "properties": {}}, "caveats": ["By our own rule, a cell is partly crystallised if its cations' strongest Bragg peak is over half a perfect crystal's. Glassy ones have 0.15 to 0.4 of it, and some lie between.", "The hybrid's gaps of these glasses can miss those of real films by about 2 eV either way. Silica's is 9.9 eV against a measured 8.9 (Afanas'ev and Stesmans, 2000)."], "quench_ps": 13.8, "partly_crystallised": false, "density_g_cm3": 2.255, "optical_permittivity_zz": 2.192, "gap_ev": {"r2scan": 4.991, "hse06": 6.058, "dielectric_dependent_pbe0": 8.932, "dielectric_dependent_pbe0_with_vibrations": 8.395}, "cations": {"Al": {"anions_around": 4.269, "median_bond_angstrom": 1.793}, "Si": {"anions_around": 4.0, "median_bond_angstrom": 1.624}}, "largest_force_left_ev_angstrom": 0.053, "structure_from_learned_potential": {"lattice_angstrom": [[11.989, 0.0, 0.0], [0.0, 11.989, 0.0], [0.0, 0.0, 11.989]], "sites_fractional": [["O", 0.1431, 0.8799, 0.9282], ["Si", 0.7634, 0.6178, 0.627], ["O", 0.7958, 0.6108, 0.0728], ["Al", 0.2091, 0.2452, 0.8846], ["Al", 0.9402, 0.068, 0.0959], ["O", 0.8094, 0.0976, 0.0248], ["O", 0.9768, 0.8784, 0.7871], ["Al", 0.8116, 0.4531, 0.7704], ["Al", 0.4827, 0.4318, 0.4076], ["O", 0.6909, 0.5687, 0.7312], ["O", 0.6237, 0.4501, 0.3612], ["O", 0.9248, 0.9961, 0.2371], ["O", 0.291, 0.3442, 0.8284], ["O", 0.0895, 0.4945, 0.5546], ["Si", 0.579, 0.9806, 0.1074], ["O", 0.0712, 0.1155, 0.1097], ["O", 0.6677, 0.6596, 0.2781], ["Al", 0.7844, 0.9834, 0.9328], ["O", 0.937, 0.9487, 0.9936], ["O", 0.2257, 0.9644, 0.7275], ["O", 0.5146, 0.0762, 0.6505], ["Si", 0.7368, 0.3706, 0.3364], ["O", 0.444, 0.1204, 0.8627], ["Al", 0.2737, 0.8448, 0.6371], ["O", 0.3971, 0.3515, 0.3303], ["O", 0.794, 0.0201, 0.7911], ["Al", 0.1214, 0.1586, 0.4559], ["Al", 0.9131, 0.8613, 0.2939], ["O", 0.0829, 0.5143, 0.9086], ["Si", 0.6007, 0.088, 0.5501], ["O", 0.1637, 0.6492, 0.4186], ["Al", 0.4241, 0.3857, 0.8228], ["Si", 0.0978, 0.7602, 0.4556], ["O", 0.3454, 0.9336, 0.9205], ["O", 0.6467, 0.2178, 0.5598], ["Al", 0.7916, 0.2668, 0.572], ["O", 0.9949, 0.72, 0.5416], ["O", 0.6607, 0.2754, 0.0423], ["O", 0.4096, 0.8625, 0.5981], ["O", 0.0016, 0.1501, 0.3829], ["Si", 0.1989, 0.0976, 0.6946], ["O", 0.872, 0.1885, 0.197], ["Si", 0.8244, 0.0345, 0.6623], ["O", 0.2073, 0.4427, 0.3749], ["Al", 0.6207, 0.8267, 0.8853], ["O", 0.1389, 0.1531, 0.7983], ["Al", 0.0065, 0.6279, 0.8703], ["Al", 0.5918, 0.3339, 0.6392], ["O", 0.8022, 0.7481, 0.6387], ["O", 0.8657, 0.1557, 0.625], ["O", 0.1757, 0.8377, 0.5321], ["O", 0.6516, 0.077, 0.18], ["Si", 0.615, 0.3948, 0.0091], ["Al", 0.7395, 0.1899, 0.1228], ["O", 0.6288, 0.9589, 0.9777], ["O", 0.7343, 0.3583, 0.6798], ["O", 0.0199, 0.6757, 0.7356], ["O", 0.4646, 0.5031, 0.7441], ["O", 0.6806, 0.2608, 0.2767], ["Al", 0.3765, 0.0644, 0.9786], ["Si", 0.5284, 0.8117, 0.6311], ["O", 0.2684, 0.775, 0.7687], ["O", 0.5697, 0.6932, 0.9006], ["O", 0.7872, 0.8465, 0.3794], ["O", 0.5875, 0.8559, 0.7453], ["O", 0.7214, 0.445, 0.9235], ["Si", 0.441, 0.1515, 0.7358], ["O", 0.129, 0.0963, 0.5817], ["O", 0.2688, 0.1679, 0.0003], ["Al", 0.8423, 0.7529, 0.0365], ["Al", 0.7134, 0.5486, 0.1883], ["Al", 0.0064, 0.588, 0.6176], ["O", 0.6153, 0.4828, 0.1096], ["O", 0.9313, 0.3757, 0.8209], ["O", 0.7879, 0.0926, 0.3797], ["O", 0.8855, 0.9266, 0.5977], ["O", 0.8657, 0.5778, 0.872], ["O", 0.2319, 0.2273, 0.4064], ["Al", 0.6564, 0.122, 0.3232], ["Si", 0.012, 0.8692, 0.9137], ["Al", 0.7052, 0.8015, 0.2586], ["Si", 0.1953, 0.5288, 0.4773], ["O", 0.8361, 0.7978, 0.1784], ["O", 0.9789, 0.7416, 0.9675], ["O", 0.4972, 0.279, 0.735], ["Si", 0.8989, 0.1145, 0.3086], ["O", 0.0996, 0.304, 0.9725], ["O", 0.6055, 0.8713, 0.1834], ["O", 0.4804, 0.5808, 0.4397], ["O", 0.8015, 0.4535, 0.2532], ["O", 0.7079, 0.0073, 0.5832], ["O", 0.5071, 0.6753, 0.6531], ["O", 0.8718, 0.5342, 0.6466], ["Al", 0.6194, 0.5985, 0.4045], ["Al", 0.4398, 0.5495, 0.5932], ["Al", 0.754, 0.8619, 0.5295], ["Si", 0.0127, 0.4001, 0.9277], ["O", 0.9207, 0.4295, 0.0296], ["O", 0.4565, 0.0291, 0.0951], ["O", 0.7172, 0.6019, 0.5057], ["O", 0.7677, 0.8246, 0.9329], ["O", 0.301, 0.5398, 0.5588], ["O", 0.3206, 0.1542, 0.6757], ["O", 0.5076, 0.4124, 0.5526], ["Al", 0.9457, 0.801, 0.6679], ["Al", 0.5552, 0.6135, 0.7837], ["O", 0.2167, 0.3015, 0.201], ["O", 0.0353, 0.8201, 0.353], ["Al", 0.1642, 0.2199, 0.0961], ["Si", 0.2506, 0.8835, 0.8456], ["Si", 0.8252, 0.511, 0.9827], ["Si", 0.2633, 0.3295, 0.3234], ["O", 0.504, 0.3975, 0.9402], ["O", 0.8046, 0.338, 0.4474], ["O", 0.5645, 0.0725, 0.4231], ["O", 0.6143, 0.8178, 0.5258]]}, "structure_after_r2scan": {"lattice_angstrom": [[12.155, 0.176, -0.36], [0.176, 12.179, -0.077], [-0.36, -0.077, 11.687]], "sites_fractional": [["O", 0.1463, 0.8748, 0.938], ["Si", 0.7615, 0.6204, 0.6247], ["O", 0.8054, 0.61, 0.0805], ["Al", 0.2146, 0.2541, 0.8793], ["Al", 0.9428, 0.0656, 0.0993], ["O", 0.8109, 0.0911, 0.0225], ["O", 0.9761, 0.8721, 0.794], ["Al", 0.8094, 0.4569, 0.7684], ["Al", 0.4812, 0.4331, 0.3968], ["O", 0.6938, 0.572, 0.7288], ["O", 0.6183, 0.4519, 0.3531], ["O", 0.9263, 0.9998, 0.2445], ["O", 0.2945, 0.35, 0.8269], ["O", 0.093, 0.4958, 0.5618], ["Si", 0.5843, 0.9849, 0.1057], ["O", 0.0711, 0.1139, 0.1026], ["O", 0.6648, 0.6619, 0.2733], ["Al", 0.7861, 0.975, 0.9341], ["O", 0.9403, 0.941, 0.0038], ["O", 0.2245, 0.9639, 0.7344], ["O", 0.5138, 0.0782, 0.6422], ["Si", 0.733, 0.3727, 0.3388], ["O", 0.4456, 0.1199, 0.8595], ["Al", 0.2731, 0.8415, 0.6449], ["O", 0.3904, 0.3515, 0.3261], ["O", 0.7922, 0.013, 0.7922], ["Al", 0.1301, 0.1599, 0.4522], ["Al", 0.9042, 0.8685, 0.3002], ["O", 0.0828, 0.5109, 0.9158], ["Si", 0.5985, 0.0908, 0.5449], ["O", 0.1493, 0.6419, 0.4159], ["Al", 0.4242, 0.3898, 0.8146], ["Si", 0.0884, 0.7525, 0.4593], ["O", 0.3431, 0.9408, 0.9336], ["O", 0.6437, 0.2168, 0.5632], ["Al", 0.7862, 0.2631, 0.5805], ["O", 0.9877, 0.7147, 0.5417], ["O", 0.6736, 0.2789, 0.0326], ["O", 0.402, 0.8601, 0.5979], ["O", 0.0048, 0.162, 0.3848], ["Si", 0.2024, 0.0935, 0.6912], ["O", 0.8738, 0.1896, 0.1968], ["Si", 0.822, 0.03, 0.6635], ["O", 0.2001, 0.4369, 0.3775], ["Al", 0.6235, 0.8241, 0.8868], ["O", 0.1459, 0.1626, 0.7879], ["Al", 0.0066, 0.6254, 0.8783], ["Al", 0.5879, 0.3337, 0.64], ["O", 0.7993, 0.7479, 0.6396], ["O", 0.8605, 0.15, 0.633], ["O", 0.1683, 0.8231, 0.543], ["O", 0.6631, 0.0776, 0.1763], ["Si", 0.6259, 0.3978, 0.0031], ["Al", 0.7437, 0.1861, 0.1163], ["O", 0.6309, 0.9551, 0.9768], ["O", 0.729, 0.3584, 0.6851], ["O", 0.016, 0.6712, 0.7413], ["O", 0.471, 0.504, 0.7388], ["O", 0.6816, 0.264, 0.2732], ["Al", 0.3796, 0.0725, 0.9774], ["Si", 0.524, 0.8109, 0.6267], ["O", 0.2747, 0.7774, 0.7803], ["O", 0.5766, 0.6932, 0.9014], ["O", 0.7814, 0.8502, 0.382], ["O", 0.5861, 0.8549, 0.7444], ["O", 0.7275, 0.4496, 0.9217], ["Si", 0.4412, 0.1514, 0.7294], ["O", 0.1345, 0.0837, 0.571], ["O", 0.2711, 0.1722, 0.9981], ["Al", 0.8477, 0.7496, 0.0405], ["Al", 0.7216, 0.552, 0.1902], ["Al", 0.0025, 0.5847, 0.6189], ["O", 0.6261, 0.4852, 0.106], ["O", 0.9301, 0.3787, 0.8181], ["O", 0.7939, 0.1, 0.3845], ["O", 0.88, 0.9218, 0.5991], ["O", 0.8676, 0.5793, 0.8774], ["O", 0.2383, 0.2268, 0.4103], ["Al", 0.6621, 0.1286, 0.3205], ["Si", 0.0159, 0.8632, 0.9246], ["Al", 0.7018, 0.8008, 0.2576], ["Si", 0.1901, 0.5267, 0.4791], ["O", 0.83, 0.801, 0.1811], ["O", 0.9839, 0.7385, 0.9779], ["O", 0.4901, 0.2786, 0.7267], ["Si", 0.9002, 0.1196, 0.3135], ["O", 0.1034, 0.303, 0.9673], ["O", 0.6021, 0.8767, 0.1839], ["O", 0.474, 0.5804, 0.4276], ["O", 0.8018, 0.4548, 0.2657], ["O", 0.7039, 0.0066, 0.5797], ["O", 0.5076, 0.6756, 0.647], ["O", 0.8692, 0.5346, 0.6441], ["Al", 0.6095, 0.5995, 0.3943], ["Al", 0.4413, 0.5517, 0.5842], ["Al", 0.7447, 0.8609, 0.5315], ["Si", 0.0142, 0.4003, 0.9291], ["O", 0.9285, 0.4282, 0.0341], ["O", 0.4666, 0.0437, 0.0961], ["O", 0.7088, 0.6065, 0.5004], ["O", 0.7706, 0.8209, 0.933], ["O", 0.3019, 0.5429, 0.5566], ["O", 0.3196, 0.1471, 0.6678], ["O", 0.5093, 0.4154, 0.5455], ["Al", 0.9428, 0.7966, 0.6704], ["Al", 0.56, 0.6131, 0.7814], ["O", 0.2083, 0.2975, 0.1994], ["O", 0.0267, 0.8183, 0.3557], ["Al", 0.1616, 0.2145, 0.0892], ["Si", 0.2502, 0.8848, 0.8569], ["Si", 0.8317, 0.5115, 0.9872], ["Si", 0.2596, 0.3273, 0.3245], ["O", 0.512, 0.3994, 0.9331], ["O", 0.7966, 0.3378, 0.4577], ["O", 0.5672, 0.08, 0.411], ["O", 0.6059, 0.8204, 0.522]]}, "run_times": ["r²SCAN and HSE06 on the channel in our DFT code, 2 runs (3 to 12 atoms): 17 to 235 s each on 16 vCPUs (AMD EPYC, Intel Xeon).", "melt, quench and vibrations of the glass with PET-MAD, 6 runs (116 atoms): 2,317 to 2,415 s each on 4 vCPUs (AMD EPYC).", "r²SCAN relaxation of the glass in our DFT code, 6 runs (116 atoms): 118 to 211 s each on 16 vCPUs (AMD EPYC, Intel Xeon).", "levels of the glass in our DFT code, once with HSE06 and twice with dielectric-dependent PBE0, 6 runs (116 atoms): 167 to 314 s each on 16 vCPUs (AMD EPYC, Intel Xeon).", "melt and quench of the film with PET-MAD, 16 runs (174 atoms): 2,805 to 3,688 s each on 4 vCPUs (AMD EPYC).", "relaxation of the sheet on the film with PET-MAD and D3, 16 runs (210 atoms): 420 to 1,103 s each on 4 vCPUs (AMD EPYC, Intel Xeon).", "r²SCAN+rVV10 relaxation of the stack in our DFT code, 16 runs (210 atoms): 87 to 347 s each on 16 vCPUs (AMD EPYC, Intel Xeon)."]}